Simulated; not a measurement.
{"formula": "TiRhPdZn", "space_group": "F-43m", "property": "orbital make-up of the electronic states", "method": {"name": "r²SCAN, with Löwdin's projections of the states", "program": "our DFT code", "known_error": "In our tests on 61 crystals, our DFT code and VASP agreed within 0.05 eV on a centre and 1 point on a share nine times in ten, but another choice of orbitals often changes a share by 10 to 60% of itself, and typically moves a centre by 0.1 eV, or by 0.3 for an early metal's d and 0.7 for a metal's p."}, "notes": ["Our DFT code projects the states on free atoms' orbitals, made orthogonal by Löwdin's method, and our own script averages over energy, so counts and shares are approximate.", "A shell's centre is the mean energy of the middle 80% of its filled states, over all its element's atoms, and its marks are the means around their 10% and 90% points. Its count includes its share of the bonds, so a formally empty shell has one too.", "In our tests against measurement (in arXiv:1505.05245 and arXiv:2007.11150), r²SCAN put the d states of Zn and Cd 1.6 to 3.2 eV too high.", "Energies are from the Fermi level, and states are counted down to −12 eV, or −17 for Ti 3d and Zn 3d. A shell may have gaps between its marks, so its centre is a mean and needn't be a level. Weight in a distant band can pull a mark far out, and the centre too.", "Densities of states are of both spins, and are converged to about 5%, except beside narrow peaks and in dips. Those at the Fermi level are averaged over about 0.1 eV, so beside a steep edge they take in its tail.", "The rest of the states lies in shells that aren't named, such as most elements' outer s, or in no orbital, as between the atoms. Most metals' empty p shells aren't projected on, so their neighbours' counts and shares take in part of that weight."], "values": {"filled_shells": {"Ti 3d": {"electrons_per_atom": 2.8, "centre_eV": -2.71, "lower_mark_eV": -5.4, "upper_mark_eV": -0.3}, "Rh 4d": {"electrons_per_atom": 8.5, "centre_eV": -3.0, "lower_mark_eV": -5.1, "upper_mark_eV": -1.8}, "Pd 4d": {"electrons_per_atom": 9.3, "centre_eV": -4.09, "lower_mark_eV": -5.7, "upper_mark_eV": -2.3}, "Zn 3d": {"electrons_per_atom": 10.0, "centre_eV": -7.47, "lower_mark_eV": -7.6, "upper_mark_eV": -6.7}}, "states_at_the_fermi_level_per_eV_per_atom": 0.78, "mean_states_per_eV_per_atom_in_ranges_from_the_fermi_level": {"−1.5 to 0 eV": 0.38, "−0.3 to 0 eV": 0.73, "0 to 0.3 eV": 0.7, "0 to 1.5 eV": 1.0}, "shares_at_the_fermi_level_percent": {"Ti 3d": 39, "Rh 4d": 20, "Pd 4d": 16, "the rest": 25}, "states_at_the_fermi_level_per_eV_per_atom_of_its_element": {"Ti 3d": 1.21, "Rh 4d": 0.62, "Pd 4d": 0.49, "Zn 3d": 0.011}}, "structure": {"cell": {"a": 6.11}, "sites": [["Ti", "4a", 0, 0, 0], ["Rh", "4c", 0.25, 0.25, 0.25], ["Pd", "4d", 0.75, 0.75, 0.75], ["Zn", "4b", 0.5, 0.5, 0.5]], "relaxed_in": "r²SCAN", "starting_structure": "a calculated one from the Alexandria database"}, "ground_state": {"method": "r²SCAN", "program": "our DFT code", "energy_above_hull_meV_per_atom": 55, "magnetic_order": "none"}, "notes_on_the_results": {"notes": ["Within 1.5 eV of the Fermi level the density of states, per eV and atom and averaged over about 0.1 eV, is highest (2.27) at +1.45 eV. Within 1.5 eV of the Fermi level it is lowest (0.13) at −0.60 eV."]}, "run_times": {"this_property": ["Our DFT code, r²SCAN single point with density of states (4 atoms, 10×10×10 k-mesh, 19×19×19 k-mesh for the density of states): 38 s on 4 vCPUs (Intel Xeon)."]}}